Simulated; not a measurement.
{"material": "amorphous Zr₅₁Hf₂₆Ta₂₃ oxide", "family": "amorphous high-κ oxides", "design": {"base": "Zr", "second": "Ta", "second_percent": 23, "third": "Hf", "third_percent": 26, "fourth": null, "fourth_percent": 0, "nitrogen": 0}, "nominal_atomic_percent": {"Hf": 8.35, "O": 67.9, "Ta": 7.38, "Zr": 16.37}, "method": "One cell of this glass, which learned potentials quenched from the melt and DFT then relaxed. One cell's values scatter about the glass's. Springs kept the hot anions from pairing. So fast a quench leaves more disorder than a real glass has, and the composition may really crystallise or unmix. VASP then calculated the cells in r²SCAN+rVV10 at one k-point, without spin. A cell counts as relaxed if no force is over 0.15 eV/Å. A learned potential proposes how the ions follow a strain or a field, and directions in which it slides are pinned. That can leave one cell's modulus a fifth too high. The moduli are Voigt's averages, an upper bound. Neighbours are counted within 1.32 times the cation's usual distance to its three nearest anions, and their means are over the cations. The mean bond length averages each kind of bond's median. The formation energy is from the elements' crystals and molecules, whose runs had their own cutoff and k-meshes, with no correction. The electrons' responses are plain r²SCAN's. The spectrum is of independent electrons on a finer mesh, with the empty bands raised by HSE06's shift. Tauc's line is fitted where α is 30,000 to 200,000 per cm, and no gap is given where it ends well below the cells' lowest transitions. The index is at 633 nm, from ε∞ in a finite field, with that spectrum's dispersion.", "check_against_measurements": {"summary": "Against measurements on dense films and bulk glasses of oxides and oxynitrides, this method's mean error, and its root-mean-square error in a change, were: density 1% low and 5% (45 cases); Young's modulus 18% low and 21% (29 cases); index 1% high and 3% (34 cases); dielectric constant κ 3% low and 37% (76 cases); Tauc gap 13% low and 23% (31 cases, and 1 with no value). Over amorphous materials of all sorts, they were 1% high and 2% for 50 bond lengths, and 1% high and 13% for 53 coordination numbers. No formation energy or thermal conductivity was compared.", "properties": {"density": {"bar": "met", "least_change_taken_as_resolved": "12%"}, "Young's modulus": {"bar": "missed, with an error in a change of 21% (23% among films), against a bar of 11% and 64% for predicting no change", "least_change_taken_as_resolved": "26%"}, "refractive index": {"bar": "missed, with an error in a change of 4.1% among films, against a bar of 3.5% and 19% for predicting no change", "least_change_taken_as_resolved": "7%"}, "dielectric constant κ": {"bar": "missed, with an error in a change of 37% (45% among films), against a bar of 15% and 90% for predicting no change", "least_change_taken_as_resolved": "57%"}, "Tauc gap": {"bar": "missed, with an error in a change of 23%, against a bar of 9% and 39% for predicting no change", "least_change_taken_as_resolved": "26%"}, "mean bond length": {"bar": "missed, with an error in a change of 2.7% among films, against a bar of 2% and 22% for predicting no change", "least_change_taken_as_resolved": "4%"}, "mean coordination number": {"bar": "missed, with an error in a change of 13% (15% among films), against a bar of 10% and 69% for predicting no change", "least_change_taken_as_resolved": "17%"}}}, "known_limit": "In the comparison with measurements, five of nine films with much La or Zr had a calculated κ of 1.6 to 1.8 times the measured one, though two of LaLuO₃ had a third too little. So a rise in κ that comes from adding either may not be real.", "atoms_in_the_cell": {"Hf": 8, "O": 68, "Ta": 8, "Zr": 16}, "density_g_per_cm3": 6.877, "youngs_modulus_gpa": 122.76, "mean_coordination": 6.219, "mean_bond_length_angstrom": 2.081, "formation_energy_ev_per_atom": -3.497, "static_dielectric_constant": 19.213, "refractive_index": 2.111, "tauc_gap_ev": 5.019, "bulk_modulus_gpa": 105.381, "shear_modulus_gpa": 47.004, "electronic_dielectric_constant": 4.301, "hse06_gap_between_levels_at_gamma_ev": 4.63, "failures": [], "structure_from_the_learned_potential": {"cubic_cell_side_angstrom": 10.961, "positions_angstrom": {"Hf": [[3.12, 1.195, 1.077], [7.776, 2.346, 4.804], [4.822, 10.902, 6.243], [3.842, 5.891, 4.768], [10.358, 9.001, 9.206], [9.691, 9.964, 4.682], [9.118, 7.721, 1.257], [9.871, 3.886, 6.665]], "O": [[0.65, 4.176, 1.97], [5.37, 8.785, 6.023], [1.785, 5.827, 4.245], [0.815, 9.765, 7.912], [2.425, 1.672, 3.026], [1.241, 1.922, 0.164], [0.058, 10.613, 3.123], [2.889, 9.434, 4.033], [3.27, 0.899, 5.188], [2.684, 7.086, 6.167], [5.496, 0.116, 4.391], [4.601, 1.383, 7.719], [3.04, 3.672, 7.628], [9.857, 1.943, 1.648], [7.731, 9.361, 4.795], [2.75, 5.45, 0.828], [7.777, 0.5, 1.316], [10.126, 5.294, 5.169], [5.923, 3.465, 8.596], [3.629, 2.71, 10.283], [7.879, 4.079, 5.992], [7.185, 7.666, 0.676], [9.945, 9.387, 0.249], [3.443, 9.776, 7.282], [4.051, 6.976, 3.063], [5.831, 2.327, 5.591], [4.304, 5.92, 9.889], [9.926, 0.158, 9.11], [4.156, 2.93, 1.868], [6.759, 10.799, 7.078], [1.51, 8.94, 10.135], [3.654, 0.121, 10.19], [4.681, 0.103, 1.885], [6.14, 7.759, 8.249], [0.178, 2.616, 7.751], [8.374, 9.117, 8.617], [7.118, 5.515, 9.793], [4.835, 5.722, 6.601], [0.526, 5.132, 7.297], [3.962, 3.891, 4.778], [7.982, 6.726, 2.841], [9.567, 2.097, 5.834], [10.636, 7.421, 7.803], [10.668, 8.226, 4.985], [2.116, 7.82, 1.402], [8.531, 0.656, 3.852], [2.21, 10.492, 1.792], [1.591, 6.363, 9.516], [8.952, 3.653, 0.094], [6.687, 0.157, 9.774], [9.22, 4.651, 8.494], [6.476, 2.899, 10.956], [6.413, 1.962, 3.04], [9.874, 7.025, 10.248], [8.827, 9.321, 2.552], [8.146, 2.096, 8.514], [6.004, 5.885, 4.134], [5.82, 8.801, 2.744], [5.808, 5.448, 1.263], [3.674, 8.317, 9.195], [0.658, 0.072, 5.412], [0.463, 4.158, 9.982], [4.549, 7.915, 0.6], [9.306, 10.467, 6.648], [8.225, 3.69, 3.351], [1.856, 0.924, 8.461], [10.573, 6.715, 2.089], [8.031, 6.909, 6.098]], "Ta": [[2.501, 10.067, 8.934], [2.828, 7.239, 10.657], [1.876, 0.034, 3.896], [6.057, 6.895, 2.471], [10.792, 5.891, 8.982], [10.907, 3.202, 0.64], [7.695, 3.797, 9.496], [8.033, 0.146, 8.486]], "Zr": [[4.281, 7.714, 7.306], [7.385, 8.655, 6.664], [4.847, 3.661, 6.862], [3.74, 9.11, 2.201], [4.381, 4.333, 0.427], [6.839, 10.567, 3.049], [7.778, 2.528, 1.63], [0.009, 0.655, 7.223], [5.973, 7.122, 10.117], [4.453, 2.085, 3.845], [8.131, 5.644, 4.618], [5.24, 1.553, 9.525], [1.407, 6.079, 2.33], [9.746, 10.842, 1.584], [1.844, 2.888, 8.91], [0.61, 6.73, 5.848]]}}, "structure_relaxed_by_dft": {"cubic_cell_side_angstrom": 10.94, "positions_angstrom": {"Hf": [[3.103, 1.214, 1.07], [7.748, 2.322, 4.806], [4.832, 10.896, 6.216], [3.852, 5.878, 4.759], [10.339, 8.979, 9.189], [9.673, 9.941, 4.672], [9.109, 7.703, 1.257], [9.845, 3.861, 6.647]], "O": [[0.66, 4.165, 1.97], [5.367, 8.779, 5.986], [1.799, 5.794, 4.249], [0.814, 9.742, 7.904], [2.41, 1.692, 3.019], [1.219, 1.904, 0.154], [0.055, 10.61, 3.133], [2.893, 9.426, 4.036], [3.264, 0.909, 5.174], [2.674, 7.083, 6.146], [5.482, 0.107, 4.36], [4.614, 1.396, 7.709], [3.032, 3.662, 7.596], [9.833, 1.95, 1.669], [7.719, 9.338, 4.769], [2.759, 5.443, 0.818], [7.777, 0.508, 1.298], [10.114, 5.258, 5.144], [5.895, 3.501, 8.599], [3.603, 2.701, 10.253], [7.857, 4.049, 5.983], [7.165, 7.661, 0.692], [9.956, 9.351, 0.251], [3.457, 9.777, 7.266], [4.049, 6.976, 3.058], [5.813, 2.269, 5.593], [4.317, 5.924, 9.87], [9.896, 0.151, 9.111], [4.147, 2.928, 1.843], [6.758, 10.78, 7.05], [1.524, 8.915, 10.122], [3.649, 0.121, 10.179], [4.667, 0.142, 1.878], [6.131, 7.743, 8.201], [0.16, 2.618, 7.749], [8.348, 9.078, 8.625], [7.102, 5.538, 9.809], [4.818, 5.718, 6.592], [0.519, 5.11, 7.282], [4.0, 3.887, 4.752], [7.981, 6.724, 2.84], [9.53, 2.054, 5.853], [10.621, 7.408, 7.787], [10.649, 8.201, 4.954], [2.112, 7.813, 1.413], [8.517, 0.656, 3.849], [2.192, 10.487, 1.796], [1.584, 6.346, 9.494], [8.921, 3.654, 0.099], [6.626, 0.09, 9.757], [9.175, 4.639, 8.466], [6.439, 2.899, 0.003], [6.413, 1.965, 3.044], [9.841, 6.997, 10.237], [8.823, 9.316, 2.539], [8.082, 2.074, 8.539], [6.003, 5.883, 4.135], [5.803, 8.799, 2.722], [5.795, 5.431, 1.285], [3.673, 8.3, 9.169], [0.664, 0.073, 5.419], [0.443, 4.153, 9.96], [4.534, 7.93, 0.589], [9.289, 10.403, 6.654], [8.215, 3.688, 3.355], [1.846, 0.929, 8.439], [10.563, 6.691, 2.084], [8.04, 6.876, 6.09]], "Ta": [[2.505, 10.053, 8.91], [2.814, 7.223, 10.637], [1.871, 0.05, 3.894], [6.047, 6.894, 2.463], [10.757, 5.87, 8.961], [10.874, 3.197, 0.642], [7.659, 3.814, 9.479], [7.997, 0.118, 8.488]], "Zr": [[4.269, 7.714, 7.274], [7.38, 8.618, 6.639], [4.843, 3.648, 6.841], [3.724, 9.105, 2.2], [4.404, 4.322, 0.389], [6.834, 10.542, 3.025], [7.764, 2.536, 1.635], [10.932, 0.656, 7.216], [5.961, 7.162, 10.087], [4.446, 2.064, 3.813], [8.127, 5.616, 4.588], [5.231, 1.536, 9.521], [1.42, 6.058, 2.332], [9.749, 10.828, 1.568], [1.834, 2.887, 8.887], [0.613, 6.704, 5.832]]}}, "run_times": ["melt and quench on the learned potential PET-MAD-S 1.6 (with VASP's single points, to correct its pressure), 6 runs (99 to 100 atoms): 6,389 to 7,839 s each on 4 vCPUs (AMD EPYC).", "r²SCAN+rVV10 relaxation in VASP, 6 runs (99 to 100 atoms): 456 to 2,098 s each on 16 vCPUs (AMD EPYC).", "r²SCAN response to a field in VASP, 4 runs (99 to 100 atoms): 1,961 to 2,355 s each on 16 vCPUs (AMD EPYC).", "r²SCAN+rVV10 force constants in VASP, 4 runs (99 to 100 atoms): 491 to 832 s each on 16 vCPUs (AMD EPYC, Intel Xeon).", "r²SCAN+rVV10 elastic constants in VASP, with no result: 1,057 s on 16 vCPUs (AMD EPYC).", "HSE06 levels in VASP, 4 runs (99 to 100 atoms): 148 to 359 s each on 16 vCPUs (AMD EPYC).", "r²SCAN optical spectrum in VASP, 4 runs (99 to 100 atoms): 478 to 1,017 s each on 16 vCPUs (AMD EPYC).", "r²SCAN+rVV10 elastic constants in VASP, 5 runs (99 to 100 atoms): 684 to 1,179 s each on 16 vCPUs (AMD EPYC, Intel Xeon)."]}